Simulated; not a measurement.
{"formula": "CaCuSb", "space_group": "P6_3/mmc", "property": "point defect", "of": {"defect": "C on Sb's site"}, "method": {"name": "HSE06 supercell at one k-point, with the atoms held where r²SCAN left them after a search in PBEsol, and corrected for its size", "program": "VASP 6.6.1, with our DFT code for the band gap and the permittivities, and pydefect 0.10.1 for the correction", "known_error": "Only two deep acceptors' levels were checked, which were 0.06 and 0.13 eV deeper than measured; those tests had no host whose gap r²SCAN closes."}, "notes": ["Charges from +1 to −1 were calculated, in a supercell of 48 atoms whose images lie 11.3 Å apart. There, at one mean-value k-point, away from Γ, VASP relaxed six defect structures with PBEsol, and then, with r²SCAN, the best at each charge that the defect held. A relaxation stops, often at its first step in the second functional, once it is predicted to gain under 4 meV more in the first or 8 meV in the second, and that gain is counted. One that runs out of steps may have up to 50 meV left. The size correction (after Kumagai and Oba) uses a static permittivity of 18 to 24 by axis, from our DFT code's perturbation theory with r²SCAN. That functional gives this crystal next to no gap, so the permittivity is a rough one, from a coarse k-mesh that avoids the points of high symmetry, and with the response to a field in HSE06.", "A shallow level's depth isn't the hybrid's own, since the model takes its mass and permittivity from the study in r²SCAN."], "caution": "Some of these results are doubtful; see the notes after them.", "structure": {"cell": {"a": 4.432, "c": 8.241}, "sites": [["Ca", "2a", 0, 0, 0], ["Cu", "2c", "1/3", "2/3", 0.25], ["Sb", "2d", "1/3", "2/3", 0.75]], "relaxed_in": "r²SCAN", "starting_structure": "a measured one from the Crystallography Open Database"}, "values": {"host_band_gap_eV": 0.29, "stable_charges": [0, -1], "transition_levels": [{"charges": "0/-1", "above_valence_band_eV": 0.0, "below_conduction_band_eV": 0.29, "kind": "shallow acceptor"}]}, "ground_state": {"method": "r²SCAN", "program": "our DFT code", "energy_above_hull_meV_per_atom": 0, "magnetic_order": "none"}, "notes_on_the_results": {"notes": ["VASP then ran HSE06 on two of the defect's structures and on the perfect cell, with the atoms held. Those are the states that were stable in r²SCAN or might become so, and the hybrid hasn't tested any other charge. The valence-band top is the perfect cell's highest level, moved by r²SCAN's step from its k-point to the true top, and the gap of 0.3 eV is HSE06's by our DFT code. Spin–orbit coupling is left out, and may narrow that gap by up to a few tenths of an eV.", "As the Fermi level rises through the gap, the defect's charge goes from 0 to −1. (0/−1) is shallow: no deeper state of its hole was found, and a hydrogen-like model with a calculated band mass of 0.17 free-electron masses binds it by under 0.01 eV. No positive state was found to be stable in the gap.", "Counting from the valence-band top, the study from r²SCAN's energies, in the same gap, has (0/−1) shallow, under 0.01 eV from the valence-band top by a hydrogen-like model.", "At a charge of −1, it has 3 Cu at 1.95 Å and 6 Ca at 3.10 to 3.21 Å, where Sb had 3 Cu at 2.56 Å and 6 Ca at 3.29 Å.", "In HSE06 some of the charge is in a band at a charge of 0, so that state is left out.", "These further numbers aren't settled. A state at a charge of 0 isn't counted, since some of the charge is in a band. If it is counted, then by HSE06's own states, at 0 and −1, (0/−1) lies 0.40 eV inside the valence band. The energy of so spread a hole depends on the cell. At its one k-point, the perfect crystal's highest filled level lies 0.68 eV below the valence-band top, and the hole gains up to 0.12 eV by exchange with itself.", "With so narrow a gap in r²SCAN the bands are far from parabolic, so the band mass is rough, and so is a shallow level's depth. Only the nearest neighbours are listed, so longer bonds may be left out.", "In r²SCAN the crystal's bands meet or nearly do, so its step to the valence-band top is rough.", "The remaining notes are on the crystal's structure and ground state.", "The ground state's bands, in r²SCAN, touch or overlap only slightly, and that functional can close a real gap.", "Spin–orbit coupling takes the ground state's density of states at the Fermi level from 0.02 to 0.06 per eV per atom."]}, "run_times": {"this_property": ["Our DFT code, r²SCAN single point (6 atoms, 75 k-points): 5 s on 4 vCPUs (AMD EPYC).", "Our DFT code, HSE06 single point with band energies (6 atoms, 144 k-points, bands at 1 k-point): 30 s on 16 vCPUs (AMD EPYC).", "Our DFT code, r²SCAN single point with band energies (6 atoms, 196 k-points, bands at 4 k-points): 7 s on 4 vCPUs (AMD EPYC).", "Our DFT code, r²SCAN DFPT permittivity and Born charges with their ground state, stopped by an error (6 atoms, 75 k-points): 64 s on 16 vCPUs (AMD EPYC).", "Our DFT code, HSE06 DFPT permittivity and Born charges with their ground state (6 atoms, 75 k-points): 12 min on 16 vCPUs (AMD EPYC).", "Our DFT code, r²SCAN DFPT Γ-point phonons with their ground state (6 atoms, 75 k-points): 8.6 min on 4 vCPUs (AMD EPYC).", "pydefect, finite-size charge corrections, 6 runs: 2 to 3 s each on 4 vCPUs, summing to 13 s.", "Its runs, timed or not, include those on the perfect crystal, and the semilocal search for the defect's structures."]}}